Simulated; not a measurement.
{"formula": "Ba4Ti3O10", "space_group": "I4/mmm", "property": "Seebeck coefficient against doping and temperature", "of": {"carriers": "holes"}, "method": {"name": "Boltzmann equation at a constant relaxation time, on HSE06's bands with spin–orbit coupling, as our own script fitted them to its levels and r²SCAN's", "program": "The DFT code and BoltzTraP2 26.3.1", "known_error": "In our only tests with gaps over 1 eV in r²SCAN, on three oxides and TiCoSb, whose gaps reach 2.2 eV, it fell short of all 14 measured coefficients, typically by a third. Our checks add no k-points between the lines that a note describes, so a value can occasionally be off by several times what they show, above all where many bands cross near an edge, as in a supercell."}, "notes": ["Each mass is that of one parabolic band with as many holes and the same conductivity or Seebeck coefficient.", "While one sign of carrier conducts, the coefficient depends on how the relaxation time changes with energy, and not on its length. The second set of values has scattering in proportion to the density of states, which in doped crystals missed measurements by more, nearly always falling short, and sometimes had the wrong sign.", "Doping only moves the Fermi level in the static crystal's bands, which is crude at 10²¹ per cm³. Phonon drag and polarons are left out, and whether the crystal can be so doped or so heated isn't calculated.", "The remaining notes are on the crystal's structure and ground state.", "The gap in r²SCAN is typically 20 to 30% too narrow, by our tests."], "caution": "Some of these results are doubtful; see the notes after them.", "structure": {"cell": {"a": 4.002, "c": 29.332}, "sites": [["Ba", "4e", 0, 0, 0.2987], ["Ba", "4e", 0, 0, 0.4325], ["Ti", "2a", 0, 0, 0], ["Ti", "4e", 0, 0, 0.1373], ["O", "4c", 0, 0.5, 0], ["O", "4e", 0, 0, 0.0679], ["O", "4e", 0, 0, 0.2033], ["O", "8g", 0, 0.5, 0.1369]], "relaxed_in": "r²SCAN", "starting_structure": "a guess, made by putting other elements into another crystal's structure, and relaxing or resizing it with learned potentials"}, "values": {"net_doping_per_cm3": [1e+18, 1e+19, 1e+20, 1e+21], "seebeck_coefficient_microvolt_per_K": {"300 K": [648, 451, 270, 152], "600 K": [794, 595, 399, 216], "900 K": [842, 643, 446, 251]}, "seebeck_coefficient_with_scattering_by_density_of_states_microvolt_per_K": {"300 K": [556, 357, 160, 11], "600 K": [676, 478, 283, 116], "900 K": [750, 552, 355, 174]}, "seebeck_coefficient_by_axis_microvolt_per_K": {"a": {"300 K": [645, 448, 267, 150], "600 K": [791, 593, 397, 214], "900 K": [840, 642, 444, 249]}, "c": {"300 K": [847, 647, 442, 222], "600 K": [864, 666, 466, 261], "900 K": [877, 679, 480, 277]}}, "conductivity_over_relaxation_time_1e18_per_ohm_m_s": {"300 K": [0.013, 0.13, 1.2, 8.7], "600 K": [0.0089, 0.089, 0.88, 8.1], "900 K": [0.0079, 0.079, 0.78, 7.6]}, "conductivity_over_relaxation_time_by_axis_1e18_per_ohm_m_s": {"a": {"300 K": [0.019, 0.19, 1.8, 13], "600 K": [0.013, 0.13, 1.3, 12], "900 K": [0.011, 0.11, 1.1, 11]}, "c": {"300 K": [0.00055, 0.0056, 0.064, 0.92], "600 K": [0.001, 0.01, 0.11, 1.1], "900 K": [0.0012, 0.012, 0.12, 1.2]}}, "fermi_level_below_the_valence_band_top_eV": {"300 K": [-0.13, -0.07, -0.01, 0.07], "600 K": [-0.34, -0.22, -0.1, 0.03], "900 K": [-0.57, -0.39, -0.21, -0.02]}, "conductivity_mass_in_electron_masses": {"300 K": [2.1, 2.2, 2.3, 3.2], "600 K": [3.2, 3.2, 3.2, 3.5], "900 K": [3.6, 3.6, 3.6, 3.7]}, "seebeck_mass_in_electron_masses": {"300 K": [3.3, 3.3, 3.7, 6.2], "600 K": [5.1, 5.1, 5.2, 5.5], "900 K": [4.9, 4.9, 4.9, 4.9]}, "highest_power_factor_over_relaxation_time_1e10_W_per_m_K2_s": {"300 K": 20, "600 K": 38, "900 K": 48}, "doping_at_that_power_factor_per_cm3": {"300 K": 1e+21, "600 K": 1e+21, "900 K": 1e+21}, "seebeck_coefficient_at_that_power_factor_microvolt_per_K": {"300 K": 152, "600 K": 216, "900 K": 251}, "gap_of_these_bands_eV": 3.22}, "ground_state": {"method": "r²SCAN", "program": "dft", "energy_above_hull_meV_per_atom": 7, "magnetic_order": "none"}, "notes_on_the_results": {"notes": ["The bands are r²SCAN's, corrected by a fit to HSE06's own levels at 36 k-points. Near the edges the fit misses a point that is left out of it by about 2 meV, on average.", "The bands have a gap of 3.22 eV, against a gap of 2.15 eV in r²SCAN with spin–orbit coupling.", "The sums count the calculated bands' states within 1.2 eV of the band edges, with BoltzTraP2's limit on the Fermi function's argument (fd._FD_XMAX) set to 60. For the second set, our script finds the mean squared velocity at each energy in bins of 0.005 meV, on up to eight randomly shifted k-meshes.", "BoltzTraP2 interpolated the bands from 173 k-points that symmetry leaves distinct, and misses further points near the edges by about 3 meV. The crystal's lattice planes lie up to 14.7 Å apart, so each k-point near a band edge was put on a line of 12 across the zone, at right angles to those planes. As a check, the sums were repeated with lines of half as many, and with a Fourier series that is smoother from one line to the next, each time with other random shifts. That changes the given tables of Seebeck coefficients and conductivities by 5% or less, with a coefficient's size taken as at least 86 μV/K and at most 500.", "The values without an axis are for grains of all orientations side by side. It can conduct under 5% as well along c as it does at best, so the coefficient there is of little use.", "The highest power factor is sought among the dopings of 10¹⁷ to 10²¹ per cm³ that give the coefficient the carriers' own sign, and leave the Fermi level within 0.5 eV of the gap. At 300, 600 and 900 K it is still rising at one of those limits."]}, "run_times": {"this_property": ["r²SCAN+SOC single point with band energies, 4 runs (17 atoms, 49 k-points): from 10 s (bands at 6 k-points) to 23 s (bands at 53 k-points) on 16 vCPUs (AMD EPYC), summing to 61 s.", "Gaussian-process model of a hybrid's correction to the bands, 3 runs: 1 to 2 s each on 4 vCPUs (Intel Xeon), summing to 5 s.", "HSE06+SOC single point with band energies, 3 runs (17 atoms, 25 k-points, light settings): from 93 s (bands at 12 k-points) to 95 s (bands at 9 k-points) on 16 vCPUs (AMD EPYC), summing to 4.7 min.", "r²SCAN+SOC single point with band energies, 2 runs (17 atoms, 49 k-points): 54 s (bands at 66 k-points) and 56 s (bands at 65 k-points) on 16 vCPUs (Intel Xeon).", "BoltzTraP2, band interpolation and Boltzmann transport, 3 runs (17 atoms, 18 bands): from 24 s (94 irreducible k-points) to 33 s (173 irreducible k-points) on 4 vCPUs (AMD EPYC), summing to 87 s.", "Together these used 2.1 vCPU-hours."]}}